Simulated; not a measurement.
{"formula": "LaNi5", "space_group": "P6/mmm", "property": "the elastic constants, and the bulk, shear and Young's moduli", "method": {"name": "small strains, starting from the crystal as relaxed in PBE", "program": "our DFT code", "run_in": "PBE", "as_run": ["Our DFT code strained the relaxed crystal, in PBE."], "in_general": "The cell is strained slightly along each independent direction, its atoms are relaxed, and the elastic constants are read from the stresses, in the ground state's own method and magnetic order. The moduli are Hill's means for a dense polycrystal at 0 K. They say how a perfect crystal gives at first, and nothing of when it yields or breaks. Our DFT code, VASP or ABINIT gives the forces and stresses, and our own scripts fit the constants to them. Outside our DFT code they also relax the atoms, and they correct VASP's stress for its cutoff."}, "notes": ["Our DFT code strained the relaxed crystal, in PBE."], "values": {"bulk_modulus_in_GPa": 136, "shear_modulus_in_GPa": 59, "Young's_modulus_in_GPa": 154}, "structure": {"cell": {"a": 5.002, "c": 3.983}, "sites": [["La", "1a", 0, 0, 0], ["Ni", "2c", "1/3", "2/3", 0], ["Ni", "3g", 0.5, 0, 0.5]], "relaxed_in": "PBE", "starting_structure": "a measured one from the Crystallography Open Database"}, "notes_on_the_results": {"notes": ["Elastic constants in GPa (atoms relaxed under strains of about 2%, x along a and y in the plane of a and b): C₁₁ = 201, C₁₂ = 107, C₁₃ = 87.0, C₃₃ = 260, C₄₄ = 61.9.", "A polycrystal, by Hill's mean: bulk modulus 136 GPa, shear modulus 58.6 GPa, Young's modulus 154 GPa, Poisson's ratio 0.31."]}, "run_times": {"this_calculation": ["Our DFT code, PBE relaxation in a fixed cell for the elastic constants, 5 runs (6 atoms, 3,332 k-points, spin-polarised): from 17 s (1 step) to 3.0 min (3 steps) on 16 vCPUs, summing to 5.8 min."]}}